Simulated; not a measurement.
{"material": "amorphous SiO₂/largely crystalline HfO₂ with an oxide layer of 75% P and 25% Zr", "family": "dipole layers between amorphous silica and largely crystalline hafnia", "design": {"dopant": "Zr", "codopant": "P", "share": 75}, "added_cations_1e14_per_cm2": {"P": 5.44, "Zr": 1.81}, "method": "Learned potentials made this structure. NEP89 quenched the two films, and PET-MAD relaxed them, and then, with every mass set to 25 u, melted the middle of the stack at 5000 K, held it at 3200 K for 4.5 ps, cooled it to 1400 K in 9 ps and then to 100 K, and relaxed it. r²SCAN at 500 eV (PAW, Γ point, dipole correction) then relaxed it for up to 12 steps, towards 0.12 eV/Å. Atoms tagged 0 stayed where the potentials put them, and those tagged 2 moved as one body. The undoped stacks' and crystalline oxides' values were calculated beforehand in the DFT code, with the same PAW files. A threshold shift is the vacuum step of a blank, which is the same stack with a layer of HfO₂, less this stack's. In trials with P alone, no chain of bonds joined the silica to the hafnia in 3 of 16 cells. The shift of such a cell is that of two separate faces with the oxide between them, and not of a bonded gate stack.", "check_against_measurements": "This method missed its check: for six elements, differences between mean shifts were 0.32 V off, where 0.25 was allowed and predicting no change gives 0.44. That supports a large change's direction, and not its size. The other quantities are unchecked. No measured shift was compared for P. No measured shift was compared for Zr.", "limits": "There is no silicon channel, gate metal or fixed charge, and the layer was put at the interface by hand. The potentials have no explicit long-range electrostatics. PET-MAD's energies favour large dipoles more than r²SCAN's do, so it probably exaggerates differences between layers. The slab's free faces can set its gap. The melt's height is fixed by an assumed volume for each oxide, which the added thickness mostly repeats.", "note": "This is one small glass. Its step scatters from glass to glass by 0.6 to 1.2 V, depending on the layer, so only the mean of many is a prediction. A state's shares are as the DFT code divides it among the atoms, and another division would give other shares.", "zero_of_the_shifts": "The blank only adds HfO₂ to HfO₂, which should shift nothing, yet its vacuum step lies 0.26 ± 0.05 V from that of the stack with no layer, for an unknown cause. So the zero of these shifts is unsure by about that much, and those from the blank were mostly more negative than the measured ones.", "threshold_shift_of_all_cells_V": {"mean": -0.471, "standard_error": 0.108, "cells": 128, "mean_from_the_stack_with_no_layer": -0.206}, "r2SCAN": {"vacuum_step_hafnia_less_silica_eV": -1.956, "slab_gap_eV": 3.865, "highest_filled_state_shares": {"O": 0.94, "Si": 0.0, "Hf": 0.02, "P": 0.05, "Zr": 0.0}, "lowest_empty_state_shares": {"O": 0.39, "Si": 0.0, "Hf": 0.61, "P": 0.0, "Zr": 0.0}, "threshold_shift_V": 0.061, "largest_force_left_eV_per_angstrom": 0.092, "dopants": {"P": {"effective_coordination_number": 3.87, "oxygen_bond_angstrom": 1.536, "share_of_its_oxygens_on_Si": 0.18, "share_of_its_oxygens_on_Hf": 0.45}, "Zr": {"effective_coordination_number": 5.67, "oxygen_bond_angstrom": 2.105, "share_of_its_oxygens_on_Si": 0.09, "share_of_its_oxygens_on_Hf": 0.36}}, "Si_O_Si_bridges": 45, "oxygens_on_one_Si": 6, "O_O_bonds": 0}, "structure_from_the_learned_potentials": {"cell_angstrom": [10.5, 10.5, 30.0], "elements": "O O O O Si Si O Si Si Si Si O O Si O O O O Si O O O Si O O O Si Si O Si Si Si Si O O O O Si O O O Si O Si O O O O Si O O O O O O Si Si O Si O O O O O Si O O O O Si O O Hf O O O O O O O O O O O O O O Hf O Hf O Hf O O Hf O O O O O Hf Hf O Hf O O O O O Hf O Hf Hf Hf O Hf O Hf O Hf O O O O O O Hf Hf Hf O Hf O O O Hf Hf Hf O O O O Hf Hf O O O O O P O O O O O O P O Zr Zr P P O O P P O O O O O O", "tags": "111001101011111101001001001001000101011101111011100000110100111010100101112111121122211222112212121121212222222112221212121211122212112121121112111111111111111111111111111", "positions_angstrom": [[1.729, 3.125, 10.361], [0.042, 6.75, 13.334], [1.848, 4.984, 13.613], [1.158, 9.436, 7.278], [10.282, 9.322, 8.084], [7.538, 6.227, 12.43], [4.608, 9.005, 12.542], [3.871, 9.848, 6.592], [1.209, 2.379, 11.703], [7.702, 5.45, 6.544], [4.149, 0.103, 9.409], [4.299, 6.879, 11.003], [1.193, 5.631, 11.107], [9.734, 8.14, 13.355], [5.453, 9.778, 9.996], [10.333, 3.173, 12.09], [6.388, 6.367, 6.345], [2.333, 2.562, 12.872], [8.786, 3.986, 8.937], [4.925, 8.612, 6.422], [10.265, 4.567, 9.206], [4.45, 1.598, 8.914], [5.206, 7.167, 7.105], [8.666, 0.326, 11.144], [5.641, 7.363, 8.67], [8.546, 9.056, 5.504], [3.925, 7.548, 12.427], [4.771, 2.083, 7.4], [7.656, 3.997, 5.809], [1.233, 4.588, 9.868], [1.164, 9.407, 5.666], [3.706, 4.853, 8.001], [9.131, 0.048, 5.907], [4.847, 5.002, 9.224], [3.899, 6.18, 7.065], [8.212, 3.466, 10.332], [9.299, 10.493, 7.537], [8.758, 3.469, 11.875], [6.072, 0.673, 12.116], [5.326, 6.076, 15.968], [9.624, 7.906, 7.624], [10.177, 10.223, 11.101], [2.338, 7.448, 12.549], [7.681, 0.752, 12.391], [3.534, 0.289, 10.928], [0.422, 7.996, 5.258], [0.786, 0.869, 11.349], [6.734, 6.256, 10.989], [5.438, 6.36, 9.958], [3.931, 3.467, 7.169], [6.352, 2.299, 7.268], [4.395, 0.877, 6.357], [0.125, 0.099, 5.201], [2.744, 9.601, 5.408], [6.624, 5.932, 13.767], [2.32, 3.553, 14.189], [9.46, 7.758, 5.988], [10.367, 9.178, 12.315], [7.792, 2.586, 6.615], [8.871, 6.288, 5.768], [8.525, 4.965, 12.417], [7.92, 2.338, 12.627], [8.283, 7.631, 12.782], [8.246, 1.367, 5.625], [4.97, 10.189, 11.524], [8.867, 2.793, 7.826], [5.2, 0.637, 15.292], [2.251, 5.004, 8.699], [7.91, 5.144, 8.149], [1.352, 6.158, 12.633], [3.472, 9.816, 8.18], [10.451, 9.482, 9.679], [2.184, 2.407, 19.036], [0.469, 9.375, 17.325], [1.354, 9.446, 24.796], [8.277, 5.861, 21.205], [3.399, 8.81, 16.954], [0.878, 3.802, 19.942], [7.998, 8.008, 19.07], [6.597, 5.948, 24.799], [2.907, 9.465, 21.025], [2.916, 5.96, 20.946], [1.669, 7.696, 22.98], [9.412, 9.451, 24.747], [9.408, 5.955, 24.754], [8.558, 2.524, 21.041], [8.167, 0.652, 19.297], [5.449, 0.698, 24.368], [4.199, 4.205, 22.786], [8.041, 5.951, 23.277], [5.486, 9.298, 20.532], [4.38, 7.512, 20.71], [4.199, 0.698, 22.781], [6.924, 4.2, 22.984], [9.59, 4.382, 20.7], [6.923, 0.699, 22.983], [5.511, 5.969, 20.916], [4.155, 5.958, 24.745], [8.367, 5.995, 17.214], [3.824, 2.403, 17.492], [5.453, 4.2, 24.371], [4.375, 0.639, 20.659], [6.923, 7.7, 22.986], [4.561, 4.263, 20.572], [1.672, 0.698, 22.979], [9.451, 0.7, 22.793], [9.411, 2.449, 24.748], [6.598, 9.45, 24.799], [1.669, 4.202, 22.974], [2.787, 9.447, 23.263], [4.156, 9.451, 24.736], [9.499, 0.519, 20.72], [1.534, 9.651, 19.281], [0.206, 0.698, 24.374], [9.45, 4.202, 22.794], [5.448, 7.699, 24.372], [5.585, 0.934, 19.081], [0.207, 4.198, 24.375], [4.403, 6.821, 13.806], [0.204, 7.697, 24.378], [3.073, 0.453, 18.942], [1.353, 5.944, 24.798], [8.193, 9.465, 21.239], [1.354, 2.452, 24.791], [6.273, 8.17, 14.887], [0.036, 9.142, 20.423], [6.975, 2.505, 19.438], [2.789, 5.949, 23.266], [8.039, 9.45, 23.275], [4.156, 2.45, 24.735], [1.593, 5.59, 19.064], [6.597, 2.449, 24.795], [6.04, 9.712, 17.251], [3.012, 6.164, 17.238], [8.041, 2.449, 23.274], [9.092, 7.645, 20.607], [2.788, 2.451, 23.261], [3.099, 2.351, 20.93], [5.702, 4.016, 18.821], [9.451, 7.696, 22.793], [2.251, 7.696, 18.892], [4.558, 4.257, 16.9], [6.876, 9.602, 19.04], [4.198, 7.698, 22.783], [7.199, 2.06, 17.493], [3.165, 4.278, 18.923], [0.05, 6.233, 20.175], [6.297, 3.71, 15.952], [5.692, 6.785, 14.703], [2.481, 0.694, 15.867], [0.024, 0.589, 15.531], [4.689, 7.43, 18.642], [7.747, 1.732, 15.169], [5.661, 2.537, 21.01], [3.532, 3.816, 15.198], [9.131, 4.79, 17.506], [8.61, 9.847, 16.58], [4.327, 0.457, 17.014], [6.896, 10.168, 15.327], [3.435, 7.55, 17.77], [10.043, 9.686, 16.152], [7.962, 10.224, 13.591], [0.172, 4.983, 17.627], [7.484, 2.783, 16.196], [1.236, 1.522, 15.998], [10.045, 8.702, 14.924], [8.679, 4.028, 18.867], [0.964, 2.006, 17.41], [1.131, 2.751, 15.069], [8.846, 3.629, 16.403], [0.73, 1.001, 19.829]]}, "structure_after_r2SCAN": {"cell_angstrom": [10.5, 10.5, 30.0], "elements": "O O O O Si Si O Si Si Si Si O O Si O O O O Si O O O Si O O O Si Si O Si Si Si Si O O O O Si O O O Si O Si O O O O Si O O O O O O Si Si O Si O O O O O Si O O O O Si O O Hf O O O O O O O O O O O O O O Hf O Hf O Hf O O Hf O O O O O Hf Hf O Hf O O O O O Hf O Hf Hf Hf O Hf O Hf O Hf O O O O O O Hf Hf Hf O Hf O O O Hf Hf Hf O O O O Hf Hf O O O O O P O O O O O O P O Zr Zr P P O O P P O O O O O O", "tags": "111001101011111101001001001001000101011101111011100000110100111010100101112111121122211222112212121121212222222112221212121211122212112121121112111111111111111111111111111", "positions_angstrom": [[1.587, 2.97, 10.197], [-0.21, 6.612, 13.158], [1.549, 4.881, 13.619], [1.158, 9.436, 7.278], [10.282, 9.322, 8.084], [7.3, 6.029, 12.472], [4.355, 8.944, 12.542], [3.871, 9.848, 6.592], [1.038, 2.276, 11.557], [7.702, 5.45, 6.544], [4.112, 0.113, 9.412], [4.099, 6.951, 10.844], [1.213, 5.476, 11.089], [9.454, 7.98, 13.27], [5.358, 9.76, 10.071], [10.228, 3.156, 11.965], [6.388, 6.367, 6.345], [2.15, 2.48, 12.724], [8.786, 3.986, 8.937], [4.925, 8.612, 6.422], [10.239, 4.595, 9.183], [4.45, 1.598, 8.914], [5.206, 7.167, 7.105], [8.43, 0.113, 11.089], [5.641, 7.363, 8.67], [8.546, 9.056, 5.504], [3.696, 7.484, 12.311], [4.771, 2.083, 7.4], [7.656, 3.997, 5.809], [1.212, 4.507, 9.807], [1.164, 9.407, 5.666], [3.706, 4.853, 8.001], [9.131, 0.048, 5.907], [4.82, 4.981, 9.218], [3.899, 6.18, 7.065], [8.14, 3.418, 10.282], [9.299, 10.493, 7.537], [8.635, 3.347, 11.829], [5.882, 0.598, 12.223], [4.824, 5.873, 15.835], [9.624, 7.906, 7.624], [9.972, 10.095, 11.081], [2.118, 7.378, 12.52], [7.518, 0.576, 12.383], [3.406, 0.305, 10.895], [0.422, 7.996, 5.258], [0.546, 0.773, 11.336], [6.505, 6.135, 11.048], [5.323, 6.366, 9.937], [3.931, 3.467, 7.169], [6.352, 2.299, 7.268], [4.395, 0.877, 6.357], [0.125, 0.099, 5.201], [2.744, 9.601, 5.408], [6.413, 5.678, 13.819], [1.928, 3.383, 14.058], [9.46, 7.758, 5.988], [10.132, 9.053, 12.297], [7.792, 2.586, 6.615], [8.871, 6.288, 5.768], [8.301, 4.786, 12.452], [7.9, 2.14, 12.562], [7.997, 7.456, 12.775], [8.246, 1.367, 5.625], [4.776, 10.151, 11.566], [8.867, 2.793, 7.826], [4.662, 0.382, 15.098], [2.251, 5.004, 8.699], [7.91, 5.144, 8.149], [1.169, 6.056, 12.589], [3.472, 9.816, 8.18], [10.386, 9.4, 9.682], [1.574, 2.138, 18.792], [-0.038, 9.218, 17.182], [0.624, 9.141, 24.534], [7.612, 5.563, 20.942], [2.864, 8.532, 16.71], [0.258, 3.555, 19.68], [7.348, 7.682, 18.804], [5.866, 5.643, 24.537], [2.207, 9.175, 20.818], [2.195, 5.66, 20.724], [0.938, 7.391, 22.717], [8.681, 9.146, 24.484], [8.678, 5.65, 24.492], [7.894, 2.238, 20.764], [7.543, 0.326, 19.035], [4.719, 0.393, 24.106], [3.468, 3.9, 22.524], [7.31, 5.646, 23.015], [4.762, 8.998, 20.303], [3.628, 7.223, 20.439], [3.468, 0.393, 22.519], [6.194, 3.895, 22.721], [8.95, 4.108, 20.431], [6.193, 0.394, 22.721], [4.784, 5.701, 20.712], [3.424, 5.653, 24.482], [7.798, 5.737, 16.887], [3.284, 2.132, 17.363], [4.722, 3.895, 24.109], [3.738, 0.36, 20.427], [6.192, 7.395, 22.724], [3.908, 3.962, 20.374], [0.941, 0.393, 22.717], [8.72, 0.394, 22.531], [8.68, 2.144, 24.486], [5.867, 9.145, 24.537], [0.939, 3.897, 22.712], [2.056, 9.142, 23.001], [3.425, 9.146, 24.474], [8.848, 0.22, 20.458], [0.917, 9.384, 19.113], [-0.524, 0.393, 24.112], [8.72, 3.897, 22.532], [4.718, 7.394, 24.11], [4.983, 0.631, 18.868], [-0.524, 3.894, 24.113], [4.212, 6.56, 13.543], [-0.526, 7.392, 24.115], [2.456, 0.174, 18.731], [0.622, 5.639, 24.535], [7.477, 9.168, 20.963], [0.623, 2.146, 24.528], [5.905, 7.929, 14.786], [-0.638, 8.867, 20.193], [6.344, 2.186, 19.213], [2.059, 5.644, 23.004], [7.308, 9.145, 23.013], [3.426, 2.145, 24.473], [0.969, 5.328, 18.807], [5.867, 2.144, 24.533], [5.506, 9.473, 17.032], [2.424, 5.91, 17.002], [7.31, 2.144, 23.012], [8.427, 7.346, 20.347], [2.058, 2.146, 22.999], [2.436, 2.077, 20.7], [5.128, 3.745, 18.668], [8.721, 7.391, 22.531], [1.752, 7.442, 18.711], [4.02, 4.05, 16.799], [6.232, 9.272, 18.859], [3.468, 7.393, 22.521], [6.634, 1.791, 17.266], [2.568, 4.031, 18.701], [-0.613, 5.963, 19.878], [5.735, 3.503, 15.804], [5.362, 6.531, 14.603], [1.952, 0.473, 15.652], [-0.498, 0.382, 15.313], [4.149, 7.118, 18.388], [7.113, 1.523, 14.923], [5.003, 2.211, 20.794], [3.067, 3.534, 15.144], [8.551, 4.539, 17.227], [8.115, 9.628, 16.38], [3.774, 0.194, 16.798], [6.394, 9.94, 15.132], [2.89, 7.281, 17.53], [9.556, 9.493, 15.988], [7.747, 9.995, 13.554], [-0.409, 4.734, 17.348], [6.898, 2.547, 15.982], [0.718, 1.318, 15.74], [9.71, 8.436, 14.863], [8.084, 3.803, 18.596], [0.412, 1.839, 17.133], [0.658, 2.518, 14.769], [8.281, 3.351, 16.157], [0.093, 0.733, 19.588]]}, "run_times": ["melt and quench of 2 cells with the learned potential PET-MAD, 64 runs (171 atoms): 2,041 to 5,690 s each on 4 vCPUs (AMD EPYC, Intel Xeon).", "r²SCAN relaxation, 128 runs (171 atoms): 149 to 889 s each on 16 vCPUs (AMD EPYC, Intel Xeon).", "HSE06 single point, 4 runs (171 atoms): 454 to 640 s each on 16 vCPUs (AMD EPYC, Intel Xeon)."]}